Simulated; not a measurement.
{"formula": "Sr2Ni3RhSn4", "space_group": "P-4m2", "property": "Mössbauer parameters", "of": {"nucleus": "119Sn"}, "method": {"name": "r²SCAN", "program": "dft", "known_error": "In our tests its isomer shifts missed 27 measured ones by 0.12 mm/s on average, and its splittings were typically a quarter off, and too large for tin(II)."}, "notes": ["The parameters are for atoms at rest. Velocities are for the γ ray of 23.87 keV. The splitting has the sign of eQVzz, for the excited level's tabulated quadrupole moment Q of −132 mb (Stone, IAEA, INDC(NDS)-0833, 2021). A site's number counts its element's sites in the structure's order.", "The isomer shift is against CaSnO₃ or SnO₂, from the density at the nucleus by a straight line that is fitted to the measured shifts of 27 sites. How well it ranks similar crystals hasn't been tested.", "Spin–orbit coupling is left out, which can move the gradients at and beside Sn. In our tests it moved some heavy elements' by next to nothing, and Bi's in Bi₂Se₃ by over half."], "values": {"sites": {"Sn1": {"isomer_shift_mm_per_s": 1.79, "quadrupole_splitting_mm_per_s": 1.14, "Vzz_1e21_V_per_m2": -13.8, "asymmetry": 0, "Vzz_axis": "along c"}, "Sn2": {"isomer_shift_mm_per_s": 1.78, "quadrupole_splitting_mm_per_s": 1.1, "Vzz_1e21_V_per_m2": -13.3, "asymmetry": 0, "Vzz_axis": "along c"}, "Sn3": {"isomer_shift_mm_per_s": 1.77, "quadrupole_splitting_mm_per_s": -0.3, "Vzz_1e21_V_per_m2": 3.58, "asymmetry": 0.38, "Vzz_axis": "at right angles to c"}}, "mean_isomer_shift_mm_per_s": 1.78}, "structure": {"cell": {"a": 4.478, "c": 10.494}, "sites": [["Sr", "2g", 0, 0.5, 0.2461], ["Ni", "1a", 0, 0, 0], ["Ni", "2g", 0, 0.5, 0.6265], ["Rh", "1b", 0.5, 0.5, 0], ["Sn", "1c", 0.5, 0.5, 0.5], ["Sn", "1d", 0, 0, 0.5], ["Sn", "2g", 0, 0.5, 0.873]], "relaxed_in": "r²SCAN", "starting_structure": "a calculated one from the Alexandria database"}, "ground_state": {"method": "r²SCAN", "program": "dft", "energy_above_hull_meV_per_atom": 31, "magnetic_order": "none"}, "notes_on_the_results": {"notes": ["By Löwdin's projections, Sn1's valence shell holds 1.38 s and 2.87 p electrons, of which the p orbital along the axis of Vzz holds 1.10 electrons, and the two across it 0.88 each on average; Sn2's valence shell holds 1.38 s and 2.87 p electrons, of which the p orbital along the axis of Vzz holds 1.10 electrons, and the two across it 0.88 each on average; Sn3's valence shell holds 1.36 s and 2.92 p electrons, of which the p orbital along the axis of Vzz holds 0.99 electrons, and the two across it 0.96 each on average. These counts move charge from anions to cations, so they compare only between sites with like neighbours, and to about 0.03 electron. In our tests such counts followed large changes of a gradient, but not always those of about 10%. In a few test crystals an s electron was worth about +3.6 mm/s of shift, and a p electron −0.4."]}, "run_times": {"this_property": ["r²SCAN single point with electric field gradients (10 atoms, 1,960 k-points): 40 s on 16 vCPUs (AMD EPYC).", "r²SCAN single point with electric field gradients (10 atoms, 864 k-points): 82 s on 4 vCPUs (AMD EPYC).", "r²SCAN single point (10 atoms, 432 k-points): 80 s on 4 vCPUs (Intel Xeon).", "Together these used 21 vCPU-minutes."]}}